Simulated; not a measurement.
{"formula": "K3Ag2ZnF9", "space_group": "C2/m", "property": "a calculation that gave no result", "of": {"calculation": "a fit to the energies of spin orders", "settings": {"transition": "Néel"}}, "method": {"name": "a fit to the energies of spin orders, for the crystal as relaxed in r²SCAN", "program": "The DFT code for the ground state"}, "notes": ["The remaining notes are on the crystal's structure and ground state.", "r²SCAN can choose the wrong magnetic order, or give one to a crystal that really has none."], "caution": "The crystal's structure or ground state is in some doubt; see the notes after the results.", "structure": {"cell": {"a": 10.316, "b": 5.994, "c": 7.338, "beta": 90.94}, "sites": [["K", "2a", 0, 0, 0], ["K", "4i", 0.3338, 0, 0.3352], ["Ag", "4i", 0.3349, 0, 0.8244], ["Zn", "2c", 0, 0, 0.5], ["F", "2b", 0, 0.5, 0], ["F", "4e", 0.25, 0.25, 0], ["F", "4i", 0.1687, 0, 0.6424], ["F", "8j", 0.0689, 0.2354, 0.3364]], "relaxed_in": "r²SCAN", "starting_structure": "a calculated one from the Alexandria database"}, "ground_state": {"method": "r²SCAN", "program": "dft", "energy_above_hull_meV_per_atom": 16, "magnetic_order": "antiferromagnetic"}, "notes_on_the_results": {"notes": ["The calculation in r²SCAN gave no ordering temperature. The couplings were to be fitted to the energies of collinear orders. 14 runs were made, in cells of up to 60 atoms, of which 11 are left out, for moments that changed their sizes or directions. The k-meshes have 48 to 90 points. That leaves too few to fix the couplings, so there are no values. Spins that turn over or change size with their order don't follow a Heisenberg model.", "The remaining notes are on the crystal's structure and ground state.", "The crystal's relaxation began in space group P-3m1 with 15 atoms in the primitive cell, and didn't keep that symmetry.", "Without a U, the gap in r²SCAN of a compound with moments on an open d shell can be several times too narrow."]}, "run_times": {"this_calculation": ["r²SCAN single point, 25 runs (spin-polarised): from 26 s to 6.0 min (both of those: 30 atoms, 90 k-points) on 16 vCPUs (Intel Xeon), summing to 36 min."]}}